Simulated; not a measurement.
{"formula": "Ag2HgSnS4", "space_group": "I-42m", "property": "spin–orbit splittings at the band edges", "method": {"name": "r²SCAN with spin–orbit coupling", "program": "dft", "known_error": "In our tests on 11 semiconductors with no atom heavier than tellurium, r²SCAN's split-off energies were typically 5% under the measured ones (in Carrier and Wei, arXiv:cond-mat/0403409), while its gaps are usually too narrow, and its spin splittings have had only one test against measurement (Sakano et al., arXiv:1205.3005)."}, "notes": ["The bands, and so the gap, were made self-consistent with spin–orbit coupling, with no atom moved.", "The remaining notes are on the crystal's structure and ground state.", "The ground state's two gaps alone don't show whether spin–orbit coupling has inverted the bands.", "r²SCAN+rVV10 puts Cu's and Ag's filled d levels too high, so such a compound's gap is typically 0.6 to 1.1 eV too narrow, and can close."], "caution": "Some of these results are doubtful; see the notes after them.", "values": {"r²SCAN_gap_without_the_coupling_eV": 0.31, "r²SCAN_gap_with_the_coupling_eV": 0.27, "valence_top_at": "Γ", "conduction_bottom_at": "Γ", "valence_spin_splitting_meV": 1, "valence_spin_splitting_coefficient_α_eV_Å": 0.15, "conduction_spin_splitting_meV": 0, "conduction_spin_splitting_coefficient_α_eV_Å": 0.17}, "measured": ["Measured on Ag2HgSnS4 (orthorhombic): band gap 1.45 eV (77 K).", "Measured on Ag2HgSnS4 (wurtzite-stannite, Pmn21): band gap 1.32 eV."], "structure": {"cell": {"a": 5.721, "c": 11.885}, "sites": [["Ag", "4d", 0, 0.5, 0.25], ["Hg", "2a", 0, 0, 0], ["Sn", "2b", 0, 0, 0.5], ["S", "8i", 0.2385, 0.2385, 0.3772]], "relaxed_in": "r²SCAN+rVV10", "starting_structure": "a calculated one from the Alexandria database"}, "ground_state": {"method": "r²SCAN+rVV10", "program": "dft", "energy_above_hull_meV_per_atom": 21, "magnetic_order": "none"}, "notes_on_the_results": {"notes": ["r²SCAN's gap with the coupling, 0.27 eV, is well under HSE06's with spin–orbit coupling, 0.93, which can make the spin splittings many times too large.", "Without the coupling, the valence edge at Γ has three levels within 247 meV. With it, the second pair of levels there lies 62 meV lower than the first, and the third 280 meV lower. The closest fit to one threefold level has a split-off energy of 82 meV, with the reverse of the coupling's sign in p orbitals. That doesn't count as a value, since unrelated levels can fit an energy so far under their spread by chance.", "Without the coupling, the conduction edge isn't a threefold level that lies clear of the other bands, so it gets no split-off energy.", "Spins at the valence edge: the band's two branches lie within 1 meV of each other. Near Γ they part by 2αk, with a linear coefficient α of 0.15 eV Å across [0 0 1] and next to nothing along it. The two branches carry next to no spin. What they have is about 2% of a full spin, and its share on one axis, 50%, doesn't count.", "Spins at the conduction edge: the band's two branches lie within 1 meV of each other. Near Γ they part by 2αk, with a linear coefficient α of 0.17 eV Å across [0 0 1] and next to nothing along it. The spins turn the opposite way to k as k goes round the point, in Dresselhaus's pattern. Their component along any one axis makes up at most 50% of their squared length, with each direction of k weighted by its splitting squared."]}, "run_times": {"this_property": ["r²SCAN single point, 2 runs (8 atoms): 3 s (75 k-points) and 6 s (200 k-points) on 4 vCPUs (AMD EPYC).", "r²SCAN single point with band energies, 2 runs (8 atoms, 147 k-points): 5 s (bands at 3 k-points) and 13 s (bands at 70 k-points) on 4 vCPUs (AMD EPYC).", "r²SCAN+SOC single point with band energies (8 atoms, 75 k-points, with a search for the band edges): 43 s on 16 vCPUs (AMD EPYC).", "Together these used 13 vCPU-minutes."]}}